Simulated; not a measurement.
{"formula": "Zr3Zn2Ga", "space_group": "Cmmm", "property": "plasma frequency and Fermi velocity", "method": {"name": "r²SCAN", "program": "The DFT code and BoltzTraP2 26.3.1", "known_error": "In our tests on 28 metals, its plasma frequencies missed the measured ones by 13% in the median and were mostly too high, most of all in the magnets Fe and FeSn, at 1.7 and 2.6 times the measured."}, "notes": ["BoltzTraP2 interpolated the bands from 15425 irreducible k-points. The sums over the Fermi surface are at 300 K, without spin–orbit coupling. The plasma frequency is Drude's, unscreened. All electrons are taken to have one mean free path λ, which isn't calculated. Correlations that make electrons heavier are left out."], "values": {"plasma_frequency_eV": 3.36, "rms_fermi_velocity_1e5_m_per_s": 3.57, "resistivity_times_mean_free_path_1e-16_ohm_m2": 17.4, "lowest_plasma_frequency_eV": 2.97, "highest_plasma_frequency_eV": 3.71, "resistivity_times_mean_free_path_along_best_axis_1e-16_ohm_m2": 14.1, "resistivity_times_mean_free_path_along_worst_axis_1e-16_ohm_m2": 22.1}, "structure": {"cell": {"a": 4.391, "b": 13.213, "c": 3.814}, "sites": [["Zr", "2a", 0, 0, 0], ["Zr", "4i", 0, 0.3341, 0], ["Zn", "4j", 0, 0.1705, 0.5], ["Ga", "2c", 0.5, 0, 0.5]], "relaxed_in": "r²SCAN", "starting_structure": "a calculated one from the Alexandria database"}, "ground_state": {"method": "r²SCAN", "program": "dft", "energy_above_hull_meV_per_atom": 58, "magnetic_order": "none"}, "notes_on_the_results": {"notes": ["The plasma frequency is 3.71 eV along a, 3.36 along b and 2.97 along c, with a root mean square of 3.36. On their own k-mesh, these sums have 0.62 states per eV and atom at the Fermi level.", "The resistivity times λ is 14.1 × 10⁻¹⁶ Ω m² along a, 17.8 along b and 22.1 along c, with a harmonic mean of 17.4."]}, "run_times": {"this_property": ["r²SCAN single point with band energies (6 atoms, 378 k-points, bands at 122 k-points): 15 s on 4 vCPUs (AMD EPYC).", "r²SCAN single point with band energies, 16 runs (6 atoms, 378 k-points): from 6 s (bands at 320 k-points) to 24 s (bands at 2,570 k-points) on 16 vCPUs (AMD EPYC), summing to 4.2 min.", "BoltzTraP2, band interpolation and Boltzmann transport, 4 runs (6 atoms, 5 bands): from 5 s (122 irreducible k-points) to 21 s (2,032 irreducible k-points) on 4 vCPUs (AMD EPYC), summing to 37 s.", "BoltzTraP2, band interpolation and Boltzmann transport, 2 runs (6 atoms, 5 bands): 2.5 min (5,628 irreducible k-points) and 15 min (15,425 irreducible k-points) on 32 vCPUs.", "Together these used 10 vCPU-hours."]}}